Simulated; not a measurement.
{"formula": "Ba2MgIrO6", "space_group": "Fm-3m", "property": "band gap and magnetic moments under pressure", "method": {"name": "r²SCAN, from cells of slightly less and more volume with the shape and atoms relaxed, at 0 K", "program": "dft", "known_error": "In our tests of r²SCAN on nine mostly stiff crystals without moments, the gap's dE/d ln V was on average 1.0 eV from the measured one and its dE/dP 7 meV per GPa, though a soft crystal's error per GPa can be many times that, and those tests say nothing of a magnet's slopes."}, "notes": ["The slopes leave out spin–orbit coupling, which can change them.", "The remaining notes are on the crystal's structure and ground state.", "The magnetic orders were compared without spin–orbit coupling, which is strong on Ir, and can change which is lowest.", "r²SCAN can choose the wrong magnetic order, or give one to a crystal that really has none."], "caution": "The crystal's structure or ground state is in some doubt; see the notes after the results.", "values": {"gap_slope_with_pressure_meV_per_GPa": -10.9, "gap_slope_with_log_volume_eV": 1.45, "least_direct_gap_slope_with_log_volume_eV": 1.34, "log_moment_slope_with_log_volume": 0.2, "hydrostatic_bulk_modulus_GPa": 134}, "structure": {"cell": {"a": 8.08}, "sites": [["Ba", "8c", 0.25, 0.25, 0.25], ["Mg", "4a", 0, 0, 0], ["Ir", "4b", 0.5, 0.5, 0.5], ["O", "24e", 0.26, 0, 0]], "relaxed_in": "r²SCAN", "starting_structure": "a calculated one from the Alexandria database"}, "ground_state": {"method": "r²SCAN", "program": "dft", "energy_above_hull_meV_per_atom": 0, "band_gap_eV": 0.48, "band_gap_with_spin_orbit_eV": 0.53, "magnetic_order": "antiferromagnetic"}, "notes_on_the_results": {"notes": ["With 2% less and more volume (steps of 0.02 in ln V), and the shape and atoms relaxed, in the same magnetic order, the pressure changes by +2.80 and −2.55 GPa, which is a bulk modulus of 134 GPa.", "The r²SCAN gap changes by −30 meV when squeezed and by +29 meV when stretched, so dE/d ln V is 1.45 eV and dE/dP is −10.9 meV per GPa.", "The least direct gap changes by −27 meV when squeezed and by +27 meV when stretched, so its dE/d ln V is 1.34 eV and its dE/dP is −10.0 meV per GPa.", "The integral of the spin density's size, which is 0.29 μB per atom, changes by −0.40% when squeezed and by +0.38% when stretched, so d ln m/d ln V is 0.20.", "The remaining notes are on the crystal's structure and ground state.", "Without a U, the gap in r²SCAN of a compound with moments on an open d shell can be several times too narrow."]}, "run_times": {"this_property": ["r²SCAN relaxation in a fixed cell, 5 runs (20 atoms, 150 k-points, spin-polarised): from 13 s to 19 s (both of those: 2 steps) on 16 vCPUs (AMD EPYC), summing to 78 s.", "r²SCAN single point with band energies, 3 runs (20 atoms, 150 k-points, spin-polarised): from 12 s (bands at 28 k-points) to 17 s (bands at 17 k-points) on 16 vCPUs (AMD EPYC), summing to 44 s.", "Together these used 33 vCPU-minutes."]}}